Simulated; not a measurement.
{"formula": "Cs3YTa2O8", "space_group": "P-3m1", "property": "spin–orbit splittings at the band edges", "method": {"name": "r²SCAN with spin–orbit coupling", "program": "dft", "known_error": "In our tests on 11 semiconductors with no atom heavier than tellurium, r²SCAN's split-off energies were typically 5% under the measured ones (in Carrier and Wei, arXiv:cond-mat/0403409), while its gaps are usually too narrow, and its spin splittings have had only one test against measurement (Sakano et al., arXiv:1205.3005)."}, "notes": ["The bands, and so the gap, were made self-consistent with spin–orbit coupling, with no atom moved.", "The crystal has an inversion, which with time reversal keeps every level twofold, so no band's spins are split.", "The remaining notes are on the crystal's structure and ground state.", "In a wide-gap oxide of Ti, V, Nb, Ta, Mo or W, the gap in r²SCAN is typically 0 to 15% below the measured edge of absorption, by our tests."], "structure": {"cell": {"a": 6.303, "c": 8.402}, "sites": [["Cs", "1a", 0, 0, 0], ["Cs", "2d", "1/3", "2/3", 0.2776], ["Y", "1b", 0, 0, 0.5], ["Ta", "2d", "1/3", "2/3", 0.7259], ["O", "2d", "1/3", "2/3", 0.9406], ["O", "6i", 0.1707, 0.8293, 0.6556]], "relaxed_in": "r²SCAN", "starting_structure": "a guess, made by putting other elements into a known structure and scaling its cell"}, "values": {"r²SCAN_gap_without_the_coupling_eV": 5.2, "r²SCAN_gap_with_the_coupling_eV": 5.2, "valence_top_at": "M", "conduction_bottom_at": "Γ", "valence_spin_splitting_meV": 0, "valence_spin_splitting_coefficient_α_eV_Å": 0, "conduction_spin_splitting_meV": 0, "conduction_spin_splitting_coefficient_α_eV_Å": 0}, "ground_state": {"method": "r²SCAN", "program": "dft", "energy_above_hull_meV_per_atom": 24, "magnetic_order": "none"}, "notes_on_the_results": {"notes": ["Without the coupling, the conduction edge at Γ has three levels within 123 meV. With it, the second pair of levels there lies 65 meV higher than the first, and the third 154 meV higher. The closest fit to one threefold level has a split-off energy of 94 meV, with the reverse of the coupling's sign in p orbitals. That doesn't count as a value, since the fit misses one of the levels by 21 meV.", "Without the coupling, the valence edge isn't a threefold level that lies clear of the other bands, so it gets no split-off energy."]}, "run_times": {"this_property": ["r²SCAN+SOC single point with band energies (14 atoms, 36 k-points, with a search for the band edges over many further k-points): 12 s on 16 vCPUs (Intel Xeon)."]}}